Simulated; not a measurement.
{"material": "amorphous SiO₂/largely crystalline HfO₂ with an oxide layer of 50% B and 50% Sc, at 10.9×10¹⁴ cations/cm²", "family": "thinner and thicker dipole layers between amorphous silica and largely crystalline hafnia", "design": {"dopant": "Sc", "codopant": "B", "share": 50, "cations": 12}, "added_cations_1e14_per_cm2": {"B": 5.44, "Sc": 5.44}, "method": "Learned potentials made this structure. NEP89 quenched the two films, and PET-MAD relaxed them, and then, with every mass set to 25 u, melted the middle of the stack at 5000 K, held it at 3200 K for 4.5 ps, cooled it to 1400 K in 9 ps and then to 100 K, and relaxed it. r²SCAN at 500 eV (PAW, Γ point, dipole correction) then relaxed it for up to 12 steps, towards 0.12 eV/Å. Atoms tagged 0 stayed where the potentials put them, and those tagged 2 moved as one body. The undoped stacks' and crystalline oxides' values were calculated beforehand in the DFT code, with the same PAW files. A threshold shift is the vacuum step of a blank, which is the same stack with a layer of HfO₂, less this stack's. The blank's layer has as many cations as this one. What HSE06 adds to the blank is taken from a blank with eight. No cell was tested for whether bonds still join the silica to the hafnia.", "check_against_measurements": "At this dose the method failed its check. With La, Al and Y, mean shifts from the blank were 0.37 V off, where predicting no shift gives 0.29, though the three came out in the measured order. From the stack with no layer, which wasn't the check's zero, they were 0.20 V off. The measured values were interpolated or scaled from other doses, and the other elements and quantities are unchecked at this one. No measured shift was compared for B. Measured with Sc alone, in other stacks: −0.05 V for a whole film of its oxide, with fixed charge taken out (Adachi et al., ECS Transactions 11(4), 157, 2007).", "limits": "There is no silicon channel, gate metal or fixed charge, and the layer was put at the interface by hand. The potentials have no explicit long-range electrostatics. PET-MAD's energies favour large dipoles more than r²SCAN's do, so it probably exaggerates differences between layers. The slab's free faces can set its gap. The melt's height is fixed by an assumed volume for each oxide, which the added thickness mostly repeats.", "note": "This is one small glass. Its step scatters from glass to glass by 0.6 to 1.2 V, depending on the layer, so only the mean of many is a prediction. A state's shares are as the DFT code divides it among the atoms, and another division would give other shares.", "zero_of_the_shifts": "The blank only adds HfO₂ to HfO₂, which should shift nothing, yet its vacuum step lies 0.41 ± 0.05 V from that of the stack with no layer, for an unknown cause. So the zero of these shifts is unsure by about that much, and those from the blank were mostly more negative than the measured ones. This layer's mean shift is negative from the blank and positive from the stack with no layer, so the calculation doesn't show which way it moves a threshold.", "threshold_shift_of_all_cells_V": {"mean": -0.246, "standard_error": 0.081, "cells": 127, "mean_from_the_stack_with_no_layer": 0.161}, "r2SCAN": {"vacuum_step_hafnia_less_silica_eV": -2.15, "slab_gap_eV": 3.645, "highest_filled_state_shares": {"Si": 0.0, "O": 0.93, "Hf": 0.01, "Sc": 0.04, "B": 0.03}, "lowest_empty_state_shares": {"Si": 0.0, "O": 0.4, "Hf": 0.6, "Sc": 0.0, "B": 0.0}, "threshold_shift_V": 0.397, "largest_force_left_eV_per_angstrom": 0.073, "dopants": {"B": {"effective_coordination_number": 2.94, "oxygen_bond_angstrom": 1.371, "share_of_its_oxygens_on_Si": 0.33, "share_of_its_oxygens_on_Hf": 0.28}, "Sc": {"effective_coordination_number": 4.94, "oxygen_bond_angstrom": 2.106, "share_of_its_oxygens_on_Si": 0.21, "share_of_its_oxygens_on_Hf": 0.46}}, "Si_O_Si_bridges": 43, "oxygens_on_one_Si": 10, "O_O_bonds": 0}, "structure_from_the_learned_potentials": {"cell_angstrom": [10.5, 10.5, 30.0], "elements": "Si O O O O O O O O O Si O Si O O Si Si Si O O O O Si O O O O O Si O O Si O O O Si Si O O O O O O O O Si O Si O O Si Si Si O Si Si Si Si O O Si O O Si O O O Si O O Si O O O Hf Hf Hf O O Hf Hf O O O O Hf O O O Hf O O Hf O O O Hf O O Hf Hf Hf O Hf O O O O Hf O Hf O O O Hf Hf O O O O Hf O Hf O Hf O O O O Hf O O O O O O O Hf O O O O Hf Hf O O Sc O O B Sc O B Sc O O B O O O O Sc O B O O B O B Sc O O Sc O", "tags": "101111111000101100001001001001001111110001001000101111111000110011000111211211111111222211121212121221211221222221112122212122121222112111211222111111111111111111111111111111", "positions_angstrom": [[6.682, 4.496, 11.945], [1.604, 3.578, 8.729], [8.795, 1.685, 9.806], [1.85, 1.225, 11.983], [7.636, 5.756, 12.218], [8.119, 9.622, 9.822], [7.368, 0.582, 11.816], [5.769, 4.84, 10.626], [5.567, 9.49, 10.675], [5.848, 6.997, 9.092], [1.526, 3.075, 7.196], [8.261, 9.441, 5.465], [8.358, 1.812, 11.374], [1.726, 1.472, 7.131], [9.875, 6.999, 11.962], [0.839, 6.762, 11.325], [8.939, 3.014, 6.111], [4.393, 4.19, 7.138], [9.164, 0.213, 7.588], [5.529, 4.785, 6.08], [4.097, 1.153, 10.503], [5.599, 0.946, 6.294], [9.341, 0.075, 5.971], [0.263, 9.797, 12.814], [7.541, 5.536, 7.65], [2.897, 3.779, 6.533], [6.685, 3.537, 15.343], [0.413, 10.182, 5.709], [8.28, 0.438, 8.909], [1.834, 7.039, 12.584], [4.138, 5.215, 8.371], [7.196, 8.347, 6.097], [0.932, 5.233, 10.747], [7.572, 8.341, 11.946], [0.487, 10.346, 10.276], [0.448, 0.519, 11.772], [1.456, 9.223, 9.58], [5.768, 4.334, 13.254], [1.435, 9.415, 7.949], [3.192, 10.084, 6.06], [8.231, 4.339, 5.408], [9.794, 1.619, 12.089], [5.116, 2.912, 7.834], [6.744, 0.899, 8.624], [8.341, 6.764, 9.872], [7.1, 5.345, 6.09], [7.702, 2.66, 7.135], [7.386, 6.855, 8.593], [2.96, 9.336, 10.168], [7.171, 6.848, 5.41], [2.221, 4.495, 10.085], [4.824, 5.802, 9.711], [3.237, 1.936, 11.643], [7.605, 3.194, 11.677], [4.319, 10.165, 9.903], [8.351, 6.989, 11.489], [7.112, 9.641, 11.115], [1.708, 10.411, 6.692], [7.702, 8.119, 7.627], [9.097, 1.572, 5.32], [3.796, 3.935, 16.605], [4.394, 4.168, 15.124], [4.488, 10.1, 8.29], [6.295, 1.896, 7.432], [0.979, 7.752, 10.039], [4.01, 2.004, 13.055], [5.653, 8.899, 6.115], [4.717, 10.113, 6.68], [10.487, 3.394, 6.622], [2.922, 3.388, 11.021], [2.203, 7.966, 13.85], [3.316, 5.814, 10.389], [4.716, 5.954, 24.68], [1.182, 5.974, 20.982], [5.54, 6.043, 18.681], [6.155, 9.458, 23.154], [10.428, 2.44, 19.297], [10.24, 6.654, 17.2], [5.372, 10.005, 17.095], [7.841, 0.695, 20.574], [2.758, 7.604, 20.43], [2.816, 7.315, 15.241], [6.429, 2.384, 21.061], [6.471, 6.026, 20.872], [2.275, 5.956, 24.629], [0.905, 2.457, 23.148], [9.967, 9.456, 24.68], [5.04, 0.707, 22.862], [2.214, 3.504, 16.459], [5.225, 2.301, 19.328], [8.923, 2.475, 20.693], [10.289, 7.707, 22.866], [5.182, 9.439, 19.164], [5.042, 7.706, 22.867], [6.576, 7.92, 18.952], [10.291, 4.207, 22.864], [10.486, 9.495, 19.461], [2.275, 2.457, 24.622], [10.12, 9.05, 17.287], [8.821, 4.205, 24.257], [6.158, 2.456, 23.158], [7.729, 4.226, 20.524], [9.967, 5.956, 24.68], [7.745, 7.712, 20.564], [3.739, 9.414, 20.717], [5.041, 4.205, 22.866], [2.316, 0.704, 22.666], [9.189, 7.731, 18.96], [0.906, 5.957, 23.154], [2.275, 9.46, 24.627], [3.569, 4.204, 24.254], [7.526, 2.459, 24.636], [7.569, 4.202, 22.673], [3.872, 0.683, 18.924], [2.499, 4.274, 20.626], [10.42, 5.85, 19.286], [7.568, 0.712, 22.673], [1.136, 2.399, 20.984], [7.568, 7.706, 22.672], [4.716, 9.456, 24.678], [3.569, 0.705, 24.252], [6.498, 0.761, 19.066], [6.155, 5.955, 23.156], [3.665, 2.597, 20.558], [3.57, 7.705, 24.256], [7.525, 9.46, 24.627], [6.434, 9.474, 20.984], [2.319, 4.208, 22.668], [1.292, 7.713, 19.006], [8.82, 7.706, 24.256], [9.969, 2.455, 24.677], [10.289, 0.706, 22.862], [2.552, 9.593, 16.836], [1.186, 4.198, 19.08], [4.716, 2.454, 24.68], [1.233, 9.477, 21.038], [8.99, 9.446, 20.817], [2.61, 0.647, 20.58], [7.526, 5.957, 24.629], [9.15, 4.184, 18.84], [8.98, 5.927, 20.697], [2.318, 7.706, 22.672], [0.906, 9.456, 23.152], [8.821, 0.706, 24.257], [0.555, 2.055, 17.183], [4.552, 2.556, 17.257], [2.586, 1.037, 17.109], [10.307, 4.1, 16.184], [9.298, 0.644, 18.937], [9.695, 7.797, 17.664], [9.282, 0.576, 16.663], [0.807, 8.548, 14.664], [6.369, 9.46, 16.212], [1.56, 7.94, 16.65], [8.132, 2.22, 16.933], [7.512, 10.24, 16.182], [0.805, 3.312, 16.539], [10.206, 0.17, 14.989], [4.087, 7.738, 18.83], [5.374, 0.861, 14.615], [1.293, 0.628, 19.061], [4.09, 9.382, 15.308], [3.143, 1.052, 15.163], [5.658, 4.034, 14.58], [5.927, 8.528, 15.383], [3.733, 5.781, 20.418], [4.139, 1.341, 14.25], [3.228, 9.148, 13.534], [0.206, 9.742, 14.185], [8.256, 4.22, 16.728], [7.032, 5.662, 17.454], [4.025, 5.12, 17.65], [6.349, 1.582, 16.214], [6.157, 4.07, 19.218]]}, "structure_after_r2SCAN": {"cell_angstrom": [10.5, 10.5, 30.0], "elements": "Si O O O O O O O O O Si O Si O O Si Si Si O O O O Si O O O O O Si O O Si O O O Si Si O O O O O O O O Si O Si O O Si Si Si O Si Si Si Si O O Si O O Si O O O Si O O Si O O O Hf Hf Hf O O Hf Hf O O O O Hf O O O Hf O O Hf O O O Hf O O Hf Hf Hf O Hf O O O O Hf O Hf O O O Hf Hf O O O O Hf O Hf O Hf O O O O Hf O O O O O O O Hf O O O O Hf Hf O O Sc O O B Sc O B Sc O O B O O O O Sc O B O O B O B Sc O O Sc O", "tags": "101111111000101100001001001001001111110001001000101111111000110011000111211211111111222211121212121221211221222221112122212122121222112111211222111111111111111111111111111111", "positions_angstrom": [[6.727, 4.481, 11.851], [1.604, 3.578, 8.729], [8.826, 1.674, 9.796], [1.881, 1.194, 12.039], [7.636, 5.753, 12.202], [8.122, 9.621, 9.82], [7.39, 0.584, 11.81], [5.83, 4.804, 10.529], [5.564, 9.506, 10.689], [5.848, 6.997, 9.092], [1.526, 3.075, 7.196], [8.261, 9.441, 5.465], [8.399, 1.794, 11.36], [1.726, 1.472, 7.131], [9.881, 6.976, 11.954], [0.814, 6.733, 11.253], [8.939, 3.014, 6.111], [4.393, 4.19, 7.138], [9.164, 0.213, 7.588], [5.529, 4.785, 6.08], [4.047, 1.144, 10.43], [5.599, 0.946, 6.294], [9.341, 0.075, 5.971], [0.32, 9.696, 12.694], [7.541, 5.536, 7.65], [2.897, 3.779, 6.533], [6.756, 3.4, 15.123], [0.413, 10.182, 5.709], [8.28, 0.438, 8.909], [1.871, 6.917, 12.469], [4.138, 5.215, 8.371], [7.196, 8.347, 6.097], [0.903, 5.22, 10.655], [7.574, 8.34, 11.94], [0.534, 10.39, 10.226], [0.486, 0.495, 11.74], [1.464, 9.219, 9.564], [5.759, 4.288, 13.11], [1.435, 9.415, 7.949], [3.192, 10.084, 6.06], [8.231, 4.339, 5.408], [9.822, 1.571, 12.096], [5.116, 2.912, 7.834], [6.744, 0.899, 8.624], [8.346, 6.767, 9.869], [7.1, 5.345, 6.09], [7.702, 2.66, 7.135], [7.386, 6.855, 8.593], [2.968, 9.285, 10.162], [7.171, 6.848, 5.41], [2.225, 4.485, 10.066], [4.837, 5.791, 9.697], [3.237, 1.917, 11.602], [7.682, 3.198, 11.639], [4.31, 10.142, 9.892], [8.354, 6.992, 11.483], [7.116, 9.643, 11.108], [1.708, 10.411, 6.692], [7.702, 8.119, 7.627], [9.097, 1.572, 5.32], [3.884, 3.77, 16.454], [4.468, 4.087, 14.997], [4.488, 10.1, 8.29], [6.295, 1.896, 7.432], [0.938, 7.76, 10.003], [4.108, 1.956, 12.958], [5.653, 8.899, 6.115], [4.717, 10.113, 6.68], [10.487, 3.394, 6.622], [2.881, 3.37, 11.023], [2.308, 7.836, 13.697], [3.342, 5.777, 10.4], [4.857, 5.799, 24.432], [1.307, 5.822, 20.737], [5.658, 5.887, 18.46], [6.296, 9.302, 22.906], [10.538, 2.301, 19.074], [10.343, 6.506, 16.972], [5.501, 9.843, 16.879], [7.954, 0.542, 20.323], [2.88, 7.458, 20.196], [2.935, 7.168, 15.071], [6.554, 2.217, 20.82], [6.601, 5.879, 20.634], [2.415, 5.801, 24.381], [1.045, 2.301, 22.9], [10.108, 9.301, 24.432], [5.181, 0.552, 22.614], [2.327, 3.28, 16.304], [5.342, 2.151, 19.102], [9.041, 2.329, 20.462], [10.43, 7.551, 22.618], [5.292, 9.282, 18.914], [5.182, 7.55, 22.619], [6.687, 7.768, 18.716], [10.431, 4.052, 22.616], [10.597, 9.339, 19.24], [2.415, 2.302, 24.374], [10.247, 8.905, 17.075], [8.961, 4.05, 24.009], [6.298, 2.301, 22.911], [7.86, 4.077, 20.275], [10.108, 5.8, 24.432], [7.864, 7.566, 20.316], [3.862, 9.269, 20.471], [5.181, 4.05, 22.618], [2.457, 0.549, 22.419], [9.296, 7.588, 18.727], [1.046, 5.802, 22.906], [2.415, 9.305, 24.379], [3.709, 4.049, 24.007], [7.666, 2.304, 24.388], [7.709, 4.046, 22.425], [3.983, 0.542, 18.69], [2.63, 4.138, 20.375], [10.532, 5.697, 19.036], [7.709, 0.556, 22.425], [1.257, 2.242, 20.745], [7.708, 7.551, 22.424], [4.856, 9.3, 24.43], [3.709, 0.549, 24.004], [6.611, 0.619, 18.82], [6.295, 5.8, 22.908], [3.776, 2.452, 20.319], [3.71, 7.549, 24.008], [7.666, 9.304, 24.379], [6.558, 9.328, 20.736], [2.459, 4.052, 22.42], [1.41, 7.558, 18.776], [8.96, 7.55, 24.008], [10.109, 2.3, 24.429], [10.43, 0.55, 22.614], [2.697, 9.436, 16.654], [1.296, 4.044, 18.848], [4.856, 2.298, 24.433], [1.363, 9.314, 20.798], [9.114, 9.289, 20.596], [2.726, 0.5, 20.333], [7.666, 5.802, 24.381], [9.255, 4.034, 18.601], [9.105, 5.779, 20.452], [2.458, 7.55, 22.424], [1.046, 9.301, 22.904], [8.961, 0.55, 24.009], [0.624, 1.898, 16.988], [4.705, 2.415, 17.048], [2.666, 0.871, 16.91], [10.438, 3.946, 15.964], [9.406, 0.493, 18.723], [9.806, 7.653, 17.432], [9.397, 0.445, 16.482], [0.933, 8.431, 14.524], [6.508, 9.316, 15.996], [1.68, 7.799, 16.474], [8.241, 2.105, 16.72], [7.64, 10.11, 15.98], [0.906, 3.138, 16.34], [10.423, 0.086, 14.877], [4.197, 7.575, 18.596], [5.475, 0.689, 14.424], [1.401, 0.465, 18.829], [4.228, 9.242, 15.1], [3.261, 0.888, 15.0], [5.707, 3.939, 14.414], [6.072, 8.386, 15.163], [3.864, 5.644, 20.233], [4.245, 1.211, 14.093], [3.322, 9.015, 13.359], [0.342, 9.628, 14.06], [8.378, 4.085, 16.455], [7.123, 5.494, 17.225], [4.075, 4.932, 17.536], [6.47, 1.45, 15.986], [6.267, 3.923, 19.013]]}, "run_times": ["melt and quench of 2 cells with the learned potential PET-MAD, 64 runs (174 atoms): 3,039 to 5,379 s each on 4 vCPUs (AMD EPYC).", "r²SCAN relaxation, 127 runs (174 atoms): 98 to 826 s each on 16 vCPUs (AMD EPYC, Intel Xeon).", "HSE06 single point, 4 runs (174 atoms): 584 to 919 s each on 16 vCPUs (AMD EPYC, Intel Xeon)."]}